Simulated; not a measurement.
{"formula": "SrBi2ZrO6", "space_group": "R3", "property": "refractive index and optical absorption", "method": {"name": "r²SCAN by independent particles, moved to HSE06's gap, without excitons, local fields, phonons or spin–orbit coupling", "program": "dft", "known_error": "In our tests on 54 crystals with direct gaps over 1.2 eV, it missed the refractive index measured below the gap by 3% on average, while Abbe numbers were about a quarter too high, and absorption near the edge was often only half the measured."}, "notes": ["The onsets share the error of HSE06's gap. In our tests on 56 compounds of Tl, Pb or Bi, HSE06 without spin–orbit coupling missed the measured gap by 0.5 eV on average, and was usually too wide.", "Coordinates of k are in the reciprocal axes of the conventional cell.", "The remaining notes are on the crystal's structure and ground state.", "With spin–orbit coupling a gap in r²SCAN is usually too narrow, so it needn't be nearer the real one than the gap without."], "caution": "Some of these results are doubtful; see the notes after them.", "structure": {"cell": {"a": 6.033, "c": 15.099}, "sites": [["Sr", "3a", 0, 0, 0], ["Bi", "3a", 0, 0, 0.2217], ["Bi", "3a", 0, 0, 0.7203], ["Zr", "3a", 0, 0, 0.5118], ["O", "9b", 0.0079, 0.4079, 0.7895], ["O", "9b", 0.078, 0.6717, 0.2832]], "relaxed_in": "r²SCAN", "starting_structure": "a calculated one from the Alexandria database"}, "values": {"refractive_index_at_long_wavelengths": 2.22, "electronic_permittivity": 4.92, "refractive_index_at_589_nm": 2.3, "refractive_index_at_589_nm_by_polarisation": {"across c": 2.32, "along c": 2.26}, "birefringence_at_long_wavelengths": 0.055, "birefringence_at_589_nm": 0.066, "abbe_number": 20, "onset_of_direct_absorption_at_1_per_μm_eV": 4.28, "onset_above_band_gap_eV": 0.07, "onset_of_direct_absorption_at_10_per_μm_eV": 4.33, "direct_absorption_at_589_nm_per_μm": 0, "efficiency_of_an_ideal_solar_cell_0.5_μm_thick_by_direct_absorption_percent": 0.0}, "ground_state": {"method": "r²SCAN", "program": "dft", "energy_above_hull_meV_per_atom": 92, "magnetic_order": "none"}, "notes_on_the_results": {"notes": ["Every transition is moved up by 0.68 eV, which makes the least direct gap 4.28 eV, as in HSE06. The band gap in HSE06 is 4.22 eV, and without phonons nothing is absorbed between the two.", "The transition across r²SCAN's least direct gap, at a point near k = (0.14, 0.38, 1.05), is allowed: its Kane energy 2|p|²/m is 1.21 eV, as a mean over polarisations (1.8 across c and 0.09 along c).", "The polarisations' onsets lie close together: their spread, from where one reaches 1 per μm to where all do, is 0.03 eV.", "Up to 11 eV, the mean ε₂, smoothed by 0.1 eV, has peaks of 5.0 at 5.2 eV, 8.5 at 6.3 eV and 3.7 at 10.6 eV.", "Spin–orbit coupling, which is left out, narrows the least direct gap by 0.73 eV, and may move the onsets by as much.", "The remaining notes are on the crystal's structure and ground state.", "Without spin–orbit coupling, a wide gap in r²SCAN of an oxide of Bi is typically within about 10% of the measured edge of absorption."]}, "run_times": {"this_property": ["HSE06 single point with band energies (10 atoms, 3×3×3 k-mesh, bands at 5 k-points): 20 s on 16 vCPUs (AMD EPYC).", "r²SCAN single point with independent-particle optics (10 atoms, 5×5×5 k-mesh, 88 bands, k·p interpolation between the k-points): 37 s on 4 vCPUs (AMD EPYC).", "r²SCAN single point with independent-particle optics (10 atoms, 5×5×5 k-mesh, 1 k-point for the optics, 29 empty bands): 17 s on 4 vCPUs (AMD EPYC).", "Together these used 8.9 vCPU-minutes."]}}